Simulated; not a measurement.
{"formula": "MgTe2O5", "space_group": "Pbcn", "property": "the electronic and static permittivities, Born charges and optical vibrations at Γ", "method": {"name": "the dielectric response, starting from the crystal as relaxed in r²SCAN", "program": "our DFT code", "run_in": "r²SCAN", "as_run": ["Our DFT code calculated the response to a field and the vibrations at Γ by perturbation theory in r²SCAN, for the relaxed crystal."], "by_quantity": ["birefringence: r²SCAN, of the electrons alone, at long wavelengths; in size", "refractive index: r²SCAN, of the electrons alone, at long wavelengths"], "in_general": "Perturbation theory gives the electronic permittivity and, except in most magnets, the Born charges. Where it can't take the ground state's functional, another stands in. Harmonic vibrations give the ions' part. Against measurements, r²SCAN's electronic permittivity was typically 5% off (HSE06's 2%), at worst 31% high or 66% low, and the top frequency 3%. Across 120 crystals, r²SCAN's static permittivity was typically 4% off below 20, and 21% above. Our DFT code gives the electrons' response and force constants. A repeat uses VASP. Our own scripts take slopes where runs give only forces or Berry phases, impose symmetry and sum rules, find the modes, and apply Gonze and Lee's formulas."}, "notes": ["Our DFT code calculated the response to a field and the vibrations at Γ by perturbation theory in r²SCAN, for the relaxed crystal."], "values": {"electronic_permittivity": 4.15, "static_permittivity": 14.6, "refractive_index": 2.037, "birefringence": 0.131, "lowest_optical_vibration_at_Γ_in_cm⁻¹": 41, "highest_vibration_at_Γ_without_the_longitudinal_shift_in_cm⁻¹": 816, "highest_vibration_at_Γ_with_the_longitudinal_shift_in_cm⁻¹": 816}, "structure": {"cell": {"a": 7.291, "b": 10.697, "c": 5.988}, "sites": [["Mg", "4c", 0, 0.0574, 0.25], ["Te", "8d", 0.1347, 0.3455, 0.009], ["O", "4c", 0, 0.4372, 0.25], ["O", "8d", 0.1485, 0.066, 0.5504], ["O", "8d", 0.1897, 0.2051, 0.1832]], "relaxed_in": "r²SCAN", "starting_structure": "a measured one from the Crystallography Open Database"}, "notes_on_the_results": {"notes": ["Electronic permittivity ε∞, with the ions held: 3.97 along a, 3.97 along b and 4.51 along c, with a mean of 4.15. Well below the gap and above the vibrations, the mean gives a refractive index of 2.037, and the birefringence is 0.131.", "Born charges in e, as means over directions: Mg +2.37 (principal values +1.99, +2.49 and +2.62), Te +3.96 (principal values +2.49, +3.55 and +5.84), O1 −2.58 (principal values −4.45, −2.21 and −1.08), O2 −1.76 (principal values −2.67, −1.59 and −1.00), O3 −2.10 (principal values −3.84, −1.34 and −1.11).", "Static permittivity, with the ions free and the cell held: 21.1 along a, 8.33 along b and 14.4 along c, with a mean of 14.6. Of the 10.5 that the ions add to the mean, 2.41 comes from the vibration at 61 cm⁻¹ (kinetic energy 87% Te and 13% O), 1.50 from that at 159 cm⁻¹ (62% O and 37% Te) and 1.48 from that at 92 cm⁻¹ (69% Te and 22% O). The polar vibrations' mean frequency, weighted by what each adds and taken over inverse squares, is 106 cm⁻¹.", "Optical vibrations at Γ, without the longitudinal shift, run from 41 to 816 cm⁻¹, and number 93. The lowest one's kinetic energy is 79% Te and 19% O, and the highest one's 92% O. With the field that a long polar wave brings, the polar vibrations reach 805 cm⁻¹ at most, so the highest frequency is still the 816 of one that isn't polar."]}, "run_times": {"this_calculation": ["Our DFT code, r²SCAN DFPT Γ-point phonons, permittivity and Born charges with their ground state (32 atoms, 36 k-points, further k-points of its own for the field's response): 3.0 min on 16 vCPUs (Intel Xeon)."]}}